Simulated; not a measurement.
{"formula": "PtS2", "space_group": "R-3m", "property": "band gap", "method": {"name": "HSE06, without phonons or spin–orbit coupling, but for the values that name the coupling", "program": "dft", "known_error": "In our tests on nine compounds of Pd, Pt or Ir without moments, none an oxide, fluoride or chloride, HSE06 missed the measured gap by 0.3 eV on average, either way."}, "notes": ["HSE06's band edges were sought on its k-mesh, at points where the ground state's bands lie at or near their edges, and where its own levels pointed to a narrower gap. So a place that symmetry doesn't fix is usually taken from those bands, and is only rough.", "The change that spin–orbit coupling makes to the gap is from HSE06 made self-consistent with it.", "Coordinates of k are in the reciprocal axes of the conventional cell."], "structure": {"cell": {"a": 3.54, "c": 31.952}, "sites": [["Pt", "6c", 0, 0, 0.0805], ["S", "6c", 0, 0, 0.214], ["S", "6c", 0, 0, 0.3754]], "relaxed_in": "r²SCAN+rVV10", "starting_structure": "a calculated one from the Open Quantum Materials Database"}, "values": {"band_gap_eV": 1.5, "gap_type": "indirect", "valence_top_at": "near k = (0.12, 0, 0.5)", "conduction_bottom_at": "near k = (0, 0.27, 1.11)", "least_direct_gap_eV": 1.82, "least_direct_gap_at": "near k = (0, 0.25, 1.33)", "band_gap_with_spin_orbit_eV": 1.56, "least_direct_gap_with_spin_orbit_eV": 1.88}, "measured": ["Measured on PtS2 (P-3m1): band gap 0.95 eV.", "Measured on PtS2 (P-3m1): band gap 0.95 eV (layer-type structure)."], "ground_state": {"method": "r²SCAN+rVV10", "program": "dft", "energy_above_hull_meV_per_atom": 0, "band_gap_eV": 0.97, "band_gap_with_spin_orbit_eV": 1.0, "magnetic_order": "none"}, "run_times": {"this_property": ["HSE06 single point with band energies, 2 runs (6 atoms): 10 s (49 k-points, bands at 5 k-points) and 17 s (128 k-points, bands at 4 k-points) on 16 vCPUs (AMD EPYC).", "HSE06+SOC single point with band energies (6 atoms, 49 k-points, bands at 5 k-points): 47 s on 16 vCPUs (AMD EPYC).", "Together these used 20 vCPU-minutes."]}}